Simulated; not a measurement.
{"formula": "Pd2Ag5Au2", "space_group": "P-1", "property": "optical response and colour of a metal", "method": {"name": "r²SCAN", "program": "dft", "known_error": "In our tests on 21 metals, its reflectance near 633 nm missed the measured one by 4 percentage points in the median, but by 19 to 28 in copper, TiN and AuAl₂, and in an earlier test by 38 in VN."}, "notes": ["The spectrum is that of independent particles, without local fields or spin–orbit coupling. The free electrons' damping isn't calculated, but taken as 0.1 eV. The transitions between bands are smeared by 0.1 eV, and their lifetimes, which would smooth peaks and dips, are left out.", "A reflectance is a flat surface's at normal incidence, and the colour is that of its mirror reflection in daylight. They and ε are means over polarisations. The film is free-standing and has that mean ε, and the sunlight is AM1.5G. The sphere is far smaller than the wavelength, and a value for a range is a mean over photon energy.", "r²SCAN puts the filled d bands of Ag and Au too high, so any transitions from them begin too low, in a true metal by some tenths of an eV.", "The lowest plasmon is taken as the first energy at which ε₁ rises through zero with an ε₂ under 2, or under 5 if that zero is sharp."], "structure": {"cell": {"a": 4.973, "b": 4.976, "c": 7.584, "alpha": 109.22, "beta": 89.81, "gamma": 120}, "sites": [["Pd", "2i", 0.2232, 0.7767, 0.6673], ["Ag", "1a", 0, 0, 0], ["Ag", "2i", 0.1096, 0.8872, 0.3342], ["Ag", "2i", 0.3359, 0.6696, 1], ["Au", "2i", 0.4402, 0.5556, 0.3335]], "relaxed_in": "r²SCAN", "starting_structure": "a calculated one from the Alexandria database"}, "values": {"unscreened_plasma_energy_of_free_electrons_eV": 6.69, "least_unscreened_plasma_energy_over_polarisations_eV": 5.97, "polarisation_of_plasmon_and_onset": "in the direction in which the crystal conducts best", "lowest_plasmon_eV": null, "interband_onset_eV": null, "reflectance_percent": {"450 nm": 52, "550 nm": 57, "633 nm": 63, "650 nm": 65}, "permittivity_at_633_nm": {"ε1": -8.3, "ε2": 11}, "interband_ε2": {"0.5 eV": 62, "0.75 eV": 24, "1 eV": 10, "1.25 eV": 8.8, "1.5 eV": 11, "2 eV": 10, "3 eV": 7.7, "5 eV": 4.3}, "plasmonic_quality_−ε1/ε2_at_633_nm": 0.76, "colour_CIELAB": {"L*": 81, "a*": 2, "b*": 6, "C*": 6}, "sunlight_absorbed_by_an_opaque_piece_percent": 29, "daylight_through_a_10_nm_film_percent": 37, "width_of_hyperbolic_range_eV": 0.0, "absorption_of_a_small_sphere_in_water_um2_per_um3": {"400 to 700 nm": 27, "700 to 1350 nm": 4.7}, "mean_interband_ε2_from_800_to_2500_nm": 18}, "ground_state": {"method": "r²SCAN", "program": "dft", "energy_above_hull_meV_per_atom": 8, "magnetic_order": "none"}, "notes_on_the_results": {"notes": ["The free electrons' plasma energy is 6.69 eV (7.1 at 29° from b, 7.0 at 53° from a and 6.0 at 45° from c). The plasmon is given for light polarised in the direction in which the crystal conducts best. That polarisation's ε₁ first rises through zero at 6.17 eV, but with an ε₂ of 3.4 that is too damped to count as a plasmon. With such a loss a zero counts only if its width is under a fifth of its energy, and this one's width is more than that energy. That polarisation has no plasmon up to 24 eV.", "Up to 8 eV, the mean ε₂ of the transitions between bands has a local peak of 11 at 1.7 eV. For light polarised in the direction in which the crystal conducts best, the ε₂ of the transitions between bands is already over 1 at 0.3 eV, the lowest energy that is looked at, so no onset is given.", "At 633 nm, depending on the polarisation, the reflectance runs from 62 to 65%, a contrast of 3 points.", "The absorption of a small sphere of it in water has no strong, clear peak between 0.5 and 5 eV, but rises to 92 μm² per μm³ by 5 eV. The sphere's plasmon needs ε₁ near −3.5 and a small ε₂.", "From 6.10 eV to 7.09 eV, ε₁ is negative for one polarisation and positive for another. But to count as hyperbolic it has to be larger in size than ε₂ in both, and no such range is 0.05 eV wide. Within that stretch it comes nearest at 6.36 eV, where ε is −0.14 + 3.3i nearly perpendicular to the ab plane and 0.14 + 3.3i at 9° from a."]}, "run_times": {"this_property": ["r²SCAN single point with independent-particle optics (9 atoms, 450 k-points, 143 bands, k·p interpolation between the k-points): 1.7 min on 16 vCPUs (AMD EPYC)."]}}